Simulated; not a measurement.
{"formula": "Cs4HCl2F", "space_group": "P2/m", "property": "band gap", "method": {"name": "HSE06, without phonons or spin–orbit coupling, but for the values that name the coupling", "program": "dft"}, "notes": ["Coordinates of k are in the reciprocal axes of the conventional cell."], "values": {"band_gap_eV": 4.45, "gap_type": "indirect", "valence_top_at": "zone-boundary point k = (0.5, 0.5, 0)", "conduction_bottom_at": "zone-boundary point k = (0, 0, 0.5)", "least_direct_gap_eV": 4.53, "least_direct_gap_at": "zone-boundary point k = (0, 0, 0.5)", "band_gap_with_spin_orbit_eV": 4.45}, "structure": {"cell": {"a": 7.907, "b": 4.56, "c": 8.045, "beta": 109.05}, "sites": [["Cs", "2m", 0.2688, 0, 0.7865], ["Cs", "2n", 0.2466, 0.5, 0.2152], ["H", "1a", 0, 0, 0], ["Cl", "1f", 0, 0.5, 0.5], ["Cl", "1g", 0.5, 0, 0.5], ["F", "1e", 0.5, 0.5, 0]], "relaxed_in": "r²SCAN+rVV10", "starting_structure": "a calculated one from the Alexandria database"}, "ground_state": {"method": "r²SCAN+rVV10", "program": "dft", "energy_above_hull_meV_per_atom": 39, "band_gap_eV": 3.68, "magnetic_order": "none"}, "notes_on_the_results": {"notes": ["Spin–orbit coupling doesn't change the gap in r²SCAN on this structure, and so is taken not to change HSE06's."], "on_the_method": {"known_error": "In our tests on ten ionic halides to which it gave 4 to 6 eV, HSE06 was 1.1 to 2.6 eV narrower than the measured band gap."}}, "run_times": {"this_property": ["HSE06 single point with band energies (8 atoms, 16 k-points, bands at 2 k-points): 7 s on 16 vCPUs (AMD EPYC).", "r²SCAN single point, 2 runs (8 atoms): 7 s (32 k-points) and 16 s (128 k-points) on 4 vCPUs (Intel Xeon).", "r²SCAN single point with band energies, 2 runs (8 atoms, 32 k-points): 17 s (bands at 96 k-points) and 18 s (bands at 49 k-points) on 4 vCPUs (Intel Xeon).", "r²SCAN+SOC single point with band energies (8 atoms, 32 k-points, with a search for the band edges over many further k-points): 6 s on 16 vCPUs (AMD EPYC).", "Together these used 7.3 vCPU-minutes.", "Of these, the runs added for a study of the band edges with spin–orbit coupling (methods run: r²SCAN, r²SCAN+SOC) used 5.5 vCPU-minutes.", "A calculation may also rest on runs that weren't added for it."]}}